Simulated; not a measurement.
{"formula": "GeSe", "space_group": "Pnma", "property": "the electronic and static permittivities, Born charges and optical vibrations at Γ", "method": {"name": "the dielectric response, starting from the crystal as relaxed in B3LYP", "program": "our DFT code", "run_in": "B3LYP", "by_quantity": ["birefringence: B3LYP, of the electrons alone, at long wavelengths; in size", "refractive index: B3LYP, of the electrons alone, at long wavelengths"], "in_general": "Perturbation theory gives the electronic permittivity and, except in most magnets, the Born charges. Where it can't take the ground state's functional, another stands in. Harmonic vibrations give the ions' part. Against measurements, r²SCAN's electronic permittivity was typically 5% off (HSE06's 2%), at worst 31% high or 66% low, and the top frequency 3%. Across 120 crystals, r²SCAN's static permittivity was typically 4% off below 20, and 21% above. Our DFT code gives the electrons' response and force constants. A repeat uses VASP. Our own scripts take slopes where runs give only forces or Berry phases, impose symmetry and sum rules, find the modes, and apply Gonze and Lee's formulas.", "caveats": ["Our DFT code calculated the response to a field and the vibrations at Γ by perturbation theory in B3LYP, for the relaxed crystal. The force constants come from a coarser k-mesh than usual, and are corrected by the change that r²SCAN shows between the two. The field's k-mesh was a little too coarse. So the response is corrected by two thirds of the change that r²SCAN shows from that mesh to a converged one, since HSE06's electronic permittivity changed by about that share in our tests."]}, "caution": "Some of these results are doubtful; see the notes after them.", "structure": {"cell": {"a": 12.608, "b": 3.839, "c": 5.01}, "sites": [["Ge", "4c", 0.1434, 0.25, 0.1643], ["Se", "4c", 0.3391, 0.25, 1.0078]], "relaxed_in": "B3LYP", "starting_structure": "a measured one from the Crystallography Open Database"}, "values": {"electronic_permittivity": 7.08, "static_permittivity": 10.4, "refractive_index": 2.661, "birefringence": 0.669, "lowest_optical_vibration_at_Γ_in_cm⁻¹": 9, "highest_vibration_at_Γ_without_the_longitudinal_shift_in_cm⁻¹": 242, "highest_vibration_at_Γ_with_the_longitudinal_shift_in_cm⁻¹": 242}, "notes_on_the_results": {"notes": ["Our DFT code calculated the response to a field and the vibrations at Γ by perturbation theory in B3LYP, for the relaxed crystal. The force constants come from a coarser k-mesh than usual, and are corrected by the change that r²SCAN shows between the two. The field's k-mesh was a little too coarse. So the response is corrected by two thirds of the change that r²SCAN shows from that mesh to a converged one, since HSE06's electronic permittivity changed by about that share in our tests. Uncorrected, its mean is 6.96.", "Electronic permittivity ε∞, with the ions held: 5.04 along a, 8.48 along b and 7.72 along c, with a mean of 7.08. Well below the gap and above the vibrations, the mean gives a refractive index of 2.661, and the birefringence is 0.669. Light that passes straight through the layers has indices of 2.778 and 2.912, which differ by 0.134.", "Born charges in e, as means over directions: Ge +1.92 (principal values +0.87, +2.33 and +2.57), Se −1.92 (principal values −2.57, −2.54 and −0.67).", "Static permittivity, with the ions free and the cell held: 5.83 along a, 14.0 along b and 11.5 along c, with a mean of 10.4. For a field straight across the layers it is 5.83. Of the 3.36 that the ions add to the mean, 1.83 comes from the vibration at 161 cm⁻¹ (kinetic energy 52% Ge and 48% Se), 0.60 from that at 203 cm⁻¹ (55% Ge and 45% Se) and 0.49 from that at 165 cm⁻¹ (55% Ge and 45% Se). The lowest vibration that adds 0.1 or more is at 75 cm⁻¹ (58% Se and 42% Ge), and adds 0.17. The polar vibrations' mean frequency, weighted by what each adds and taken over inverse squares, is 152 cm⁻¹.", "Optical vibrations at Γ, without the longitudinal shift, run from 9 to 242 cm⁻¹, and number 21. The lowest one's kinetic energy is 52% Se and 48% Ge, and the highest one's 51% Ge and 49% Se. With the field that a long polar wave brings, the polar vibrations reach 241 cm⁻¹ at most, so the highest frequency is still the 242 of one that isn't polar.", "The lowest frequency is too near zero to tell whether the crystal would distort, since for such a vibration a real one under 20 cm⁻¹ can't be told from an imaginary one."], "on_the_method": {"caveats": ["The lowest frequency is too near zero to tell whether the crystal would distort, since for such a vibration a real one under 20 cm⁻¹ can't be told from an imaginary one.", "Its layers, chains or molecules are all but unbound in this functional, so its volume probably depends on where the relaxation stopped."]}}, "run_times": {"this_calculation": ["Our DFT code, B3LYP DFPT Γ-point phonons with their ground state (8 atoms, 30 k-points): 5.4 min on 16 vCPUs (AMD EPYC).", "Our DFT code, r²SCAN DFPT Γ-point phonons with their ground state, 2 runs (8 atoms): 62 s (30 k-points) and 2.4 min (72 k-points) on 16 vCPUs (AMD EPYC).", "Our DFT code, B3LYP single point (8 atoms, 18 k-points): 23 s on 16 vCPUs (Intel Xeon).", "Our DFT code, B3LYP DFPT permittivity and Born charges with their ground state (8 atoms, 18 k-points): 7.2 min on 16 vCPUs (AMD EPYC).", "Our DFT code, B3LYP DFPT permittivity and Born charges with their ground state (8 atoms, 72 k-points): 8.5 min on 32 vCPUs (AMD EPYC).", "Our DFT code, r²SCAN DFPT permittivity and Born charges with their ground state (8 atoms, 18 k-points): 53 s on 4 vCPUs (AMD EPYC).", "Our DFT code, r²SCAN DFPT permittivity and Born charges with their ground state, 2 runs (8 atoms, 72 k-points): 57 s and 6.0 min (672-point k-mesh for the field's response in a reduced basis) on 16 vCPUs (AMD EPYC).", "Together these used 11 vCPU-hours."]}}